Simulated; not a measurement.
{"formula": "GaAs", "space_group": "F-43m", "property": "phonon-limited carrier mobility", "of": {"carriers": "electrons"}, "method": {"name": "Iterated Boltzmann equation with all phonons and electron–phonon matrix elements in PBEsol at the structure given, dipoles and quadrupoles included, on bands that our own script fitted to HSE06's, without spin–orbit coupling", "program": "ABINIT 10.8.3, and our DFT code for HSE06's bands", "known_error": "It leaves out defects, dopants and two-phonon scattering, and in our tests on ten mobilities it gave 0.7 to 3.2 times the measured value, and typically 1.7 times."}, "caution": "Some of these results are doubtful; see the notes after them.", "structure": {"cell": {"a": 5.666}, "sites": [["Ga", "4a", 0, 0, 0], ["As", "4c", 0.25, 0.25, 0.25]], "relaxed_in": "r²SCAN", "starting_structure": "a measured one from the Crystallography Open Database"}, "values": {"drift_mobility_300K_cm2_per_V_s": 13000, "weighted_mobility_300K_cm2_per_V_s": 210, "diffusion_coefficient_300K_cm2_per_s": 340, "momentum_relaxation_time_300K_fs": 520, "acoustic_branches_share_of_resistance_to_nearest_5_percent": 15, "conductivity_mass_300K_in_electron_masses": 0.069, "density_of_states_mass_of_all_valleys_300K_in_electron_masses": 0.064, "effective_density_of_states_300K_1e19_per_cm3": 0.04, "modelled_seebeck_coefficient_at_1e18_per_cm3_300K_microvolt_per_K": -130, "modelled_highest_power_factor_300K_microwatt_per_cm_K2": 29, "electronic_permittivity": 11.3, "static_permittivity": 13.3, "highest_phonon_energy_meV": 35}, "measured": ["The measured electron mass is 0.067 mₑ, at 5 K, by cyclotron resonance, on a single crystal (Xi et al., arXiv:1408.1650, 2014).", "The measured static permittivity is 12.95, at room temperature, by microwave measurement, on Cr-doped, semi-insulating material (Courtney, IEEE Transactions on Microwave Theory and Techniques, 1977).", "The measured electronic permittivity is 10.88, at 300 K (quoted by Skelton et al., arXiv:2005.00277, 2020).", "The measured electron mobility is 8500 cm²/(V s), given as an upper value (quoted by the Ioffe Institute's archive of semiconductors).", "A static permittivity can change greatly with temperature where a phonon is soft.", "Defects scatter too, so a real sample's value tends to lie below a perfect crystal's."], "ground_state": {"method": "r²SCAN", "program": "our DFT code", "energy_above_hull_meV_per_atom": 0, "magnetic_order": "none"}, "notes_on_the_results": {"notes": ["The electrons lie in one valley at Γ. The band's next minimum is 0.38 eV further from the gap, in four valleys at L.", "The permittivities are PBEsol's, with its gap widened by 0.96 eV, as much as HSE06 widens it between PBEsol's edges. 1/ε∞ − 1/ε₀, together with the polar phonons' energy, sets how strongly those of long wavelength scatter. At shorter wavelengths the scattering keeps more of PBEsol's own screening.", "The Seebeck coefficient and the power factor are from a model with these carriers alone, in which the conductivity is a power of the energy, fitted to the Boltzmann equation's solution. The power factor is the highest within the doping that the model covers, at about 6 × 10¹⁷ per cm³. The model leaves out scattering by dopants, screening by their carriers, and phonon drag. In our tests on 19 samples of seven crystals, within the doping that it covers, it gave 0.3 to 1.4 times the measured Seebeck coefficients, and typically 0.8 times. It gave 1.2 to 6 times four measured power factors. With a third as many wavevectors the power factor is 10% higher.", "With PBEsol's own bands (conductivity mass 0.032 mₑ) and electronic permittivity (14.6), the mobility would be about 4.9 times as high. With a third as many wavevectors for the carriers, the mobility is 11% higher, so a finer mesh would probably lower it further.", "PBEsol's direct gap at the edge is only 0.40 eV, so it mixes the valence and conduction states too much, which tends to make the mobility too high.", "The remaining notes are on the crystal's structure and ground state.", "At its size, the gap in r²SCAN is typically 20 to 40% too narrow, by our tests, and can be under half the real one."]}, "run_times": {"this_property": ["ABINIT, PBEsol search for band valleys with its ground state (2 atoms): 56 s on 32 vCPUs (AMD EPYC).", "ABINIT, PBEsol DFPT electron–phonon coupling with its ground state and iterative Boltzmann mobilities (2 atoms, 4×4×4 q-mesh, k-meshes up to 138×138×138 near the band edge): 15 min on 32 vCPUs (AMD EPYC)."]}}